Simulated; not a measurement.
{"formula": "FeC6N6H4", "space_group": "P2_1/c", "property": "dielectric response", "method": {"name": "r²SCAN perturbation theory for the field, and r²SCAN+rVV10 finite displacements for the vibrations, at 0 K", "program": "dft", "known_error": "In our tests against measurements, in r²SCAN, electronic permittivities under 5, in transition metals' compounds, were typically 10% off (4 crystals), and static ones under 20 were 4% off (85, mostly measured at room temperature), but no tested crystal was molecular or hydrogen-bonded."}, "notes": ["Any group that turns in the real crystal, and would add to the static permittivity, is held here in one orientation.", "The indices and the reflectance, at normal incidence, hold well below the gap and above the vibrations, and the polarisability is by Clausius and Mossotti's relation. A single permittivity is a mean over directions, and the single index and the reflectance follow from the mean electronic permittivity. The principal indices are listed lowest first, and the birefringence is their spread.", "Tensors have x along a and y in the plane of a and b, and a Born tensor is that of the atom at its site's listed position, with a row for each direction of the field. An element's sites are numbered in the structure's order.", "The listed frequencies are harmonic, at Γ and transverse, with each degenerate set given once. Stability away from Γ wasn't calculated.", "The remaining notes are on the crystal's structure and ground state.", "In a crystal of molecules, the gap in r²SCAN+rVV10 was typically 35 to 45% narrower than by G₀W₀ in our tests."], "caution": "Some of these results are doubtful; see the notes after them.", "values": {"static_permittivity": 4.69, "electronic_permittivity": 2.78, "ionic_permittivity": 1.92, "refractive_index": 1.67, "principal_refractive_indices": [1.639, 1.66, 1.7], "birefringence": 0.061, "reflectance_below_the_gap": 0.062, "electronic_polarisability_Å3_per_formula_unit": 19.6, "static_permittivity_tensor": [[4.95, 0, -0.03], [0, 4.44, 0], [-0.03, 0, 4.69]], "electronic_permittivity_tensor": [[2.76, 0, 0.02], [0, 2.69, 0], [0.02, 0, 2.89]], "born_charges_e": [{"site": "Fe", "mean": -2.6, "tensor": [[-2.49, 0.26, 0.05], [0.06, -2.6, -0.1], [-0.02, 0.11, -2.7]]}, {"site": "C1", "mean": 1.25, "tensor": [[1.44, 0.43, -1.03], [0.42, 0.66, -0.44], [-1.08, -0.5, 1.66]]}, {"site": "C2", "mean": 1.22, "tensor": [[1.09, 1.1, 0.14], [0.98, 2.08, 0.18], [0.17, 0.26, 0.49]]}, {"site": "C3", "mean": 0.91, "tensor": [[0.73, 0.27, 0.58], [0.34, 0.61, 0.53], [0.77, 0.56, 1.38]]}, {"site": "N1", "mean": -1.32, "tensor": [[-1.36, -0.44, 1.18], [-0.4, -0.5, 0.44], [1.47, 0.61, -2.11]]}, {"site": "N2", "mean": -1.47, "tensor": [[-1.57, -1.55, -0.37], [-1.45, -2.34, -0.38], [-0.47, -0.52, -0.5]]}, {"site": "N3", "mean": -1.53, "tensor": [[-1.49, -0.63, -0.48], [-0.83, -1.1, -0.56], [-0.56, -0.59, -2.01]]}, {"site": "H1", "mean": 1.0, "tensor": [[0.77, 0.1, -0.52], [0.09, 0.42, -0.11], [-0.88, -0.28, 1.8]]}, {"site": "H2", "mean": 1.25, "tensor": [[1.65, -1.11, 0.48], [-1.16, 1.46, -0.42], [0.6, -0.55, 0.63]]}], "infrared_active_frequencies_cm-1": [24, 72, 78, 104, 111, 114, 119, 128, 131, 136, 139, 177, 188, 222, 226, 430, 432, 443, 444, 475, 477, 484, 485, 489, 489, 498, 498, 610, 619, 623, 624, 626, 631, 731, 736, 764, 766, 916, 922, 932, 968, 2057, 2082, 2111, 2117, 2134, 2138, 2618, 2619, 3093, 3095], "permittivity_that_each_adds": [0.02, 0.04, 0.03, 0.03, 0.0, 0.02, 0.02, 0.01, 0.0, 0.0, 0.0, 0.07, 0.23, 0.38, 0.14, 0.04, 0.04, 0.06, 0.01, 0.04, 0.04, 0.0, 0.0, 0.0, 0.0, 0.0, 0.0, 0.08, 0.05, 0.07, 0.0, 0.0, 0.01, 0.02, 0.01, 0.01, 0.03, 0.01, 0.03, 0.04, 0.0, 0.0, 0.01, 0.01, 0.03, 0.01, 0.0, 0.09, 0.1, 0.09, 0.0], "other_optical_frequencies_cm-1": [61, 68, 76, 82, 83, 101, 118, 121, 142, 144, 194, 199, 343, 344, 349, 353, 358, 359, 407, 412, 423, 429, 481, 490, 524, 525, 525, 526, 530, 530, 734, 736, 761, 765, 922, 922, 929, 965, 2076, 2094, 2146, 2152, 2169, 2169, 2632, 2761, 3096, 3098], "highest_polar_longitudinal_frequency_cm-1": 3232}, "structure": {"cell": {"a": 6.114, "b": 10.764, "c": 6.944, "beta": 104.78}, "sites": [["Fe", "2a", 0, 0, 0], ["C", "4e", 0.1419, 0.051, 0.8071], ["C", "4e", 0.1708, 0.645, 0.5338], ["C", "4e", 0.2266, 0.0741, 0.2026], ["N", "4e", 0.2291, 0.0809, 0.6848], ["N", "4e", 0.2811, 0.7339, 0.5558], ["N", "4e", 0.3642, 0.1165, 0.3345], ["H", "4e", 0.2908, 0.098, 0.5621], ["H", "4e", 0.4157, 0.7009, 0.094]], "relaxed_in": "r²SCAN+rVV10", "starting_structure": "a measured one from the Crystallography Open Database"}, "ground_state": {"method": "r²SCAN+rVV10", "program": "dft", "energy_above_hull_meV_per_atom": 376, "magnetic_order": "none"}, "notes_on_the_results": {"notes": ["Of the 1.92 that the ions add to the mean permittivity, 0.38 comes from the vibration at 222 cm⁻¹ (kinetic energy 72% N, 14% C and 12% Fe) and 0.23 from that at 188 cm⁻¹ (57% N, 30% Fe and 11% C). The polar vibrations' mean frequency, weighted by what each adds and taken over inverse squares, is 259 cm⁻¹. That leaves out those under 104 cm⁻¹, which together add only 0.09.", "The lowest optical vibration's kinetic energy is 35% N, 34% C and 30% Fe, and the highest one's 83% H and 15% N.", "The lowest vibration at Γ, at 24 cm⁻¹, is too near zero to tell whether the crystal would distort.", "A proton lies in a short hydrogen bond, which harmonic vibrations describe poorly.", "The structure's symmetry forbids piezoelectricity.", "The remaining notes are on the crystal's structure and ground state.", "Its volume ends 5% smaller than in the measured structure from which it began. The calculation leaves out thermal and zero-point expansion."]}, "run_times": {"this_property": ["r²SCAN+rVV10 finite-difference Γ-point phonons with their ground state (34 atoms, 24 k-points): 3.0 min on 16 vCPUs (AMD EPYC).", "r²SCAN DFPT permittivity and Born charges with their ground state (34 atoms, 24 k-points, further k-points of its own for the field's response): 13 s on 16 vCPUs (Intel Xeon).", "Together these used 51 vCPU-minutes."]}}